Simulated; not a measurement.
{"formula": "Hf5FeSn3", "space_group": "P6_3/mcm", "property": "plasma frequency and Fermi velocity", "method": {"name": "r²SCAN", "program": "The DFT code and BoltzTraP2 26.3.1", "known_error": "In our tests on 28 metals, its plasma frequencies missed the measured ones by 13% in the median and were mostly too high, most of all in the magnets Fe and FeSn, at 1.7 and 2.6 times the measured."}, "notes": ["BoltzTraP2 interpolated the bands from 2304 irreducible k-points. The sums over the Fermi surface are at 300 K, without spin–orbit coupling. The plasma frequency is Drude's, unscreened. All electrons are taken to have one mean free path λ, which isn't calculated. Correlations that make electrons heavier are left out.", "These are the figures of the magnetic order that is given, and can change much with that order.", "The remaining notes are on the crystal's structure and ground state.", "r²SCAN puts the magnetic metals Cr, Fe and Co too low in energy beside many of their compounds, so one that has been made can seem unstable, most of all where that element is among its competing phases.", "r²SCAN can give a metal moments that are too large, or that the real one lacks, and can choose the wrong order."], "structure": {"cell": {"a": 8.571, "c": 5.783}, "sites": [["Hf", "4d", "1/3", "2/3", 0], ["Hf", "6g", 0.2568, 0, 0.25], ["Fe", "2b", 0, 0, 0], ["Sn", "6g", 0.6101, 0, 0.25]], "relaxed_in": "r²SCAN", "starting_structure": "a calculated one from the Open Quantum Materials Database"}, "values": {"plasma_frequency_eV": 2.95, "rms_fermi_velocity_1e5_m_per_s": 3.54, "resistivity_times_mean_free_path_1e-16_ohm_m2": 21.6, "lowest_plasma_frequency_eV": 1.95, "highest_plasma_frequency_eV": 4.29, "resistivity_times_mean_free_path_along_best_axis_1e-16_ohm_m2": 10.8, "resistivity_times_mean_free_path_along_worst_axis_1e-16_ohm_m2": 43.2, "spin_polarisation_of_current_percent": -1}, "ground_state": {"method": "r²SCAN", "program": "dft", "energy_above_hull_meV_per_atom": 34, "magnetic_order": "ferromagnetic"}, "notes_on_the_results": {"notes": ["The plasma frequency is 1.95 eV in the ab plane and 4.29 along c, with a root mean square of 2.95.", "The resistivity times λ is 43.2 × 10⁻¹⁶ Ω m² in the ab plane and 10.8 along c, with a harmonic mean of 21.6.", "The mean plasma frequency is 2.08 eV for the majority spin and 2.09 eV for the minority spin, which add in squares. In these sums the two spins have 0.27 and 0.28 states per eV and atom, with root-mean-square velocities of 3.56 and 3.52 × 10⁵ m/s. With one relaxation time, the current's spin polarisation is 1%, in favour of the minority spin."]}, "run_times": {"this_property": ["r²SCAN single point with band energies, 16 runs (18 atoms, 324 k-points, spin-polarised): from 21 s (bands at 35 k-points) to 5.2 min (bands at 442 k-points) on 16 vCPUs, summing to 46 min.", "BoltzTraP2, band interpolation and Boltzmann transport, 6 runs (18 atoms, 19 bands): from 4 s (35 irreducible k-points) to 52 s (2,304 irreducible k-points) on 4 vCPUs (Intel Xeon), summing to 82 s.", "Together these used 12 vCPU-hours."]}}